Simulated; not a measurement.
{"series": "Knocking Ti, kicked with all its shared ligands, off bare TiN(100), along the normal, after a modification (2 in the cell, or 2.8 per nm²)", "what_changes": "the modifier, and with it the site", "about": "These values are gathered from the members' own records, and the series may have further members that aren't given here. A pair of members is compared in the methods that have both. The methods disagree on it if two put it in opposite orders, each by more than any stated margin, and it's otherwise too close to tell if one is within that margin. Signs are counted likewise. A percentage is null where the mean size is within the margin. Agreement between methods doesn't show that they're right.", "quantities": [{"quantity": "the least kick that takes it off, in eV", "methods_and_checks": ["Molecular dynamics in r²SCAN in VASP, on few k-points, with each threshold found to within 3%. Where surfaces are compared, each has one site, chosen for its few bonds to the host, and beside a foreign atom if any is. It needn't be the easiest site. A group's atoms all get the same velocity, and the threshold for a recoil of just one of them could be quite different. A sample was searched again in other functionals. Three thresholds in r²SCAN were checked against electron-beam damage. A threshold's largest part is the energy to free an atom, which was checked by 24 elements' cohesive energies, without zero-point or spin–orbit terms. In r²SCAN those are a mean of 0.36 eV (6%) off, and the differences between elements 0.51 eV (25%), of which 94% have the right sign. The three thresholds meet the marks that were set beforehand, and those differences miss theirs, of 20%. Neither check has a surface of this sort, so it's unchecked."], "members": [{"member": "N replaced by 2 O: TiO₃ from atom 49, with 11 bonds to N and Ti", "r²SCAN": 19.0}, {"member": "N replaced by 3 Cl: TiCl₄ from atom 52, with 5 bonds to N and Ti", "r²SCAN": 8.24}, {"member": "N replaced by 3 F: TiF₄ from atom 52, with 5 bonds to N and Ti", "r²SCAN": 8.79}, {"member": "N replaced by O: TiO₂ from atom 48, with 11 bonds to N and Ti", "r²SCAN": 15.9}]}, {"quantity": "the frozen removal energy, in eV", "methods_and_checks": ["In VASP, on few k-points. The energy to take the kicked atoms far away with every atom frozen, theirs and the slab's, as single points on the r²SCAN structure. The slab and the free atoms are each neutral, and each the lowest that a few starting spins led to. The other methods start from r²SCAN's electronic states, and only rVV10 has long-range dispersion. Nothing relaxes, so it's more than a desorption energy. It can't be measured."], "members": [{"member": "N replaced by 2 O: TiO₃ from atom 49, with 11 bonds to N and Ti", "r²SCAN": 16.07, "r²SCAN+rVV10": 16.61, "PBEsol": 16.31, "RPBE": 13.58}, {"member": "N replaced by 3 Cl: TiCl₄ from atom 52, with 5 bonds to N and Ti", "r²SCAN": 7.43, "r²SCAN+rVV10": 8.18, "PBEsol": 7.32, "RPBE": 5.4}, {"member": "N replaced by 3 F: TiF₄ from atom 52, with 5 bonds to N and Ti", "r²SCAN": 8.21, "r²SCAN+rVV10": 8.61, "PBEsol": 7.85, "RPBE": 6.15}, {"member": "N replaced by O: TiO₂ from atom 48, with 11 bonds to N and Ti", "r²SCAN": 16.36, "r²SCAN+rVV10": 16.85, "PBEsol": 16.89, "RPBE": 13.99}], "agreement": {"margin": 0.1, "all methods": {"on_each_member's_sign": {"agree": 4, "disagree": 0}, "on_each_pair's_order": {"agree": 6, "disagree": 0}}, "r²SCAN+rVV10 against r²SCAN": {"on_each_member's_sign": {"agree": 4, "disagree": 0}, "on_each_pair's_order": {"agree": 6, "disagree": 0}, "mean_difference": 0.545, "mean_absolute_difference_as_percent_of_the_mean_size": 4.5, "mean_absolute_difference_in_changes_between_members_as_percent_of_their_mean_size": 3.2}, "PBEsol against r²SCAN": {"on_each_member's_sign": {"agree": 4, "disagree": 0}, "on_each_pair's_order": {"agree": 6, "disagree": 0}, "mean_difference": 0.075, "mean_absolute_difference_as_percent_of_the_mean_size": 2.6, "mean_absolute_difference_in_changes_between_members_as_percent_of_their_mean_size": 8.7}, "RPBE against r²SCAN": {"on_each_member's_sign": {"agree": 4, "disagree": 0}, "on_each_pair's_order": {"agree": 6, "disagree": 0}, "mean_difference": -2.24, "mean_absolute_difference_as_percent_of_the_mean_size": 18.6, "mean_absolute_difference_in_changes_between_members_as_percent_of_their_mean_size": 4.9}}}]}